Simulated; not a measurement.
{"formula": "BaZrV2O8", "space_group": "C2/m", "property": "orbital make-up of the electronic states", "method": {"name": "r²SCAN, with Löwdin's projections of the states", "program": "our DFT code", "known_error": "In our tests on 61 crystals, our DFT code and VASP agreed within 0.05 eV on a centre and 1 point on a share nine times in ten, but another choice of orbitals often changes a share by 10 to 60% of itself, and typically moves a centre by 0.1 eV, or by 0.3 for an early metal's d and 0.7 for a metal's p."}, "notes": ["Our DFT code projects the states on free atoms' orbitals, made orthogonal by Löwdin's method, and our own script averages over energy, so counts and shares are approximate.", "A shell's centre is the mean energy of the middle 80% of its filled states, over all its element's atoms, and its marks are the means around their 10% and 90% points. Its count includes its share of the bonds, so a formally empty shell has one too.", "What a shell has below the lowest energy that is counted, as in the 2s bands of N, O and F, is left out, so its count can be short.", "Energies are from the valence-band top, and states are counted down to −12 eV, or −17 for Ba 5p. A shell may have gaps between its marks, so its centre is a mean and needn't be a level. Weight in a distant band can pull a mark far out, and the centre too.", "The shares of the highest filled and the lowest empty state are means over any states that are degenerate with them. Those within 0.3 eV can differ, since a flatter band nearby can outweigh that state.", "The rest of the states lies in shells that aren't named, such as most elements' outer s, or in no orbital, as between the atoms. Most metals' empty p shells aren't projected on, so their neighbours' counts and shares take in part of that weight.", "The empty d shell of Ba is projected on for the shares, and not for the counts.", "The d shell of Ba is wide enough to take in part of the neighbours' states, so its weight in the filled states can be too high.", "These states are calculated without spin–orbit coupling, which would split Ba 5p.", "The remaining notes are on the crystal's structure and ground state.", "In our tests on thirteen oxides of pentavalent V, the gap in r²SCAN was from 13% narrower than the measured one to 30% wider, and more often wider."], "structure": {"cell": {"a": 8.896, "b": 5.722, "c": 7.77, "beta": 92.94}, "sites": [["Ba", "2a", 0, 0, 0], ["Zr", "2c", 0, 0, 0.5], ["V", "4i", 0.3697, 0, 0.7194], ["O", "4i", 0.2276, 0, 0.565], ["O", "4i", 0.3062, 0, 0.9157], ["O", "8j", 0.024, 0.2472, 0.3037]], "relaxed_in": "r²SCAN", "starting_structure": "a calculated one from the Open Quantum Materials Database"}, "values": {"filled_shells": {"Ba 5p": {"electrons_per_atom": 6.0, "centre_eV": -10.08, "lower_mark_eV": -10.1, "upper_mark_eV": -9.6}, "Zr 4d": {"electrons_per_atom": 1.7, "centre_eV": -3.0, "lower_mark_eV": -3.9, "upper_mark_eV": -1.1}, "V 3d": {"electrons_per_atom": 2.9, "centre_eV": -2.83, "lower_mark_eV": -3.8, "upper_mark_eV": -1.7}, "O 2p": {"electrons_per_atom": 4.9, "centre_eV": -1.8, "lower_mark_eV": -3.5, "upper_mark_eV": -0.4}}, "shares_within_0.3_eV_of_the_valence_band_top_percent": {"O 2p": 97, "V 3d": 1, "the rest": 2}, "shares_within_0.3_eV_of_the_conduction_band_bottom_percent": {"V 3d": 62, "Zr 4d": 24, "O 2p": 12, "Ba 5d": 1, "the rest": 1}, "shares_of_the_highest_filled_state_percent": {"O 2p": 99, "the rest": 1}, "shares_of_the_lowest_empty_state_percent": {"V 3d": 63, "Zr 4d": 26, "O 2p": 8, "Ba 5d": 2, "the rest": 1}}, "ground_state": {"method": "r²SCAN", "program": "our DFT code", "energy_above_hull_meV_per_atom": 0, "magnetic_order": "none"}, "notes_on_the_results": {"notes": ["The highest energy at which Ba 5p holds most of the states is −9.96 eV, and the next band begins 5.95 eV above that."]}, "run_times": {"this_property": ["Our DFT code, r²SCAN single point with density of states, 2 runs (12 atoms, 100 k-points, 1,008-point k-mesh for the density of states): 13 to 30 s each on 16 vCPUs.", "Of these, the runs added for the analysis of the shells (methods run: r²SCAN) used 3.5 vCPU-minutes.", "Of these, the runs added for the analysis of the band edges (methods run: r²SCAN) used 8.0 vCPU-minutes.", "A calculation may also rest on runs that weren't added for it."]}}